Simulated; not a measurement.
{"material": "amorphous B₀.₆La₀.₄O₀.₉₁N₀.₃₉ on monolayer WSe₂", "family": "amorphous insulators on monolayer channels", "design": {"channel": "WSe2", "host": "B", "guest": "La", "share": 0.4, "nitrogen": 0.3}, "what": "one cell of amorphous B₀.₆La₀.₄O₀.₉₁N₀.₃₉", "formula": "La20B30N20O45", "method": "Quenched from the melt with the learned potential PET-MAD, which also gave the vibrations, and relaxed with its cell in r²SCAN (our DFT code). The gap with vibrations is from one snapshot, so its difference from the gap at rest is noisy. A gap is at Γ. It passes over one filled level for every 20 anions, and up to as many empty ones that are spread over fewer than ten atoms. The optical permittivity is from r²SCAN in VASP.", "check_against_measurements": {"summary": "This method failed its check, against 20 barriers for holes by photoemission on MoS₂ and WS₂ of one or more layers. A change of insulator was 1.31 eV off (root mean square), where 0.5 was allowed and predicting no change gives 1.28. The values were 1.0 eV off, and the worst, one each of TiO₂ and ZnO, 2.5 eV. Three changes of channel on silica were 0.95 eV off, against 0.57. Six conduction edges by internal photoemission were from 0.4 eV too low to 1.4 eV too high. These figures are from before hydrogen was tethered to the anions in the melt. The channel's gap, which the barrier for electrons subtracts, is unchecked, as are the density, the permittivity and the bonds.", "properties": {}}, "caveats": ["By our own rule, a cell is partly crystallised if its cations' strongest Bragg peak is over half a perfect crystal's. Glassy ones have 0.15 to 0.4 of it, and some lie between.", "The hybrid's gaps of these glasses can miss those of real films by about 2 eV either way. Silica's is 9.9 eV against a measured 8.9 (Afanas'ev and Stesmans, 2000)."], "quench_ps": 15.0, "partly_crystallised": false, "density_g_cm3": 4.421, "optical_permittivity_zz": 3.875, "gap_ev": {"r2scan": 3.441, "hse06": 4.357, "dielectric_dependent_pbe0": 5.163, "dielectric_dependent_pbe0_with_vibrations": 4.767}, "cations": {"B": {"anions_around": 2.9, "median_bond_angstrom": 1.401}, "La": {"anions_around": 7.55, "median_bond_angstrom": 2.567}}, "largest_force_left_ev_angstrom": 0.037, "structure_from_learned_potential": {"lattice_angstrom": [[11.58, 0.0, 0.0], [0.0, 11.58, 0.0], [0.0, 0.0, 11.58]], "sites_fractional": [["N", 0.4957, 0.4838, 0.9629], ["La", 0.6985, 0.097, 0.4254], ["La", 0.0376, 0.4479, 0.9249], ["O", 0.8965, 0.7653, 0.8515], ["La", 0.3113, 0.8766, 0.5451], ["N", 0.5028, 0.6007, 0.4924], ["La", 0.4243, 0.9043, 0.2342], ["B", 0.8939, 0.2023, 0.3212], ["O", 0.274, 0.9451, 0.3645], ["N", 0.4263, 0.3491, 0.2587], ["N", 0.5441, 0.1455, 0.551], ["O", 0.5301, 0.7314, 0.209], ["O", 0.6578, 0.0678, 0.9744], ["O", 0.3097, 0.433, 0.4259], ["N", 0.9617, 0.1589, 0.4046], ["La", 0.6103, 0.1499, 0.7608], ["La", 0.8358, 0.61, 0.6978], ["O", 0.1047, 0.5273, 0.122], ["O", 0.7232, 0.5757, 0.1106], ["La", 0.1291, 0.1119, 0.9922], ["B", 0.8584, 0.5197, 0.4387], ["B", 0.4649, 0.2303, 0.2552], ["B", 0.1093, 0.4557, 0.2153], ["La", 0.9813, 0.6613, 0.2496], ["B", 0.3119, 0.6481, 0.2992], ["O", 0.2116, 0.0234, 0.821], ["B", 0.5998, 0.8889, 0.5029], ["B", 0.9488, 0.2275, 0.8377], ["B", 0.3676, 0.4332, 0.3204], ["La", 0.6707, 0.3949, 0.2621], ["N", 0.2992, 0.7152, 0.9937], ["O", 0.6924, 0.7841, 0.8744], ["O", 0.2451, 0.5405, 0.8932], ["O", 0.0124, 0.9362, 0.9892], ["N", 0.266, 0.7298, 0.2185], ["B", 0.3362, 0.2445, 0.9017], ["O", 0.2264, 0.2996, 0.8893], ["O", 0.6923, 0.648, 0.5639], ["O", 0.3477, 0.5391, 0.2596], ["La", 0.1195, 0.523, 0.536], ["N", 0.8639, 0.5816, 0.947], ["B", 0.5905, 0.9835, 0.0018], ["N", 0.6209, 0.9181, 0.6214], ["O", 0.3167, 0.6742, 0.4147], ["B", 0.7487, 0.3466, 0.818], ["N", 0.0527, 0.7199, 0.6255], ["N", 0.8079, 0.2322, 0.2563], ["O", 0.0004, 0.1192, 0.7996], ["La", 0.0223, 0.9176, 0.7669], ["B", 0.3335, 0.3705, 0.5247], ["B", 0.7835, 0.8252, 0.8176], ["B", 0.3843, 0.6208, 0.5101], ["N", 0.4299, 0.2972, 0.5378], ["O", 0.6916, 0.8915, 0.4236], ["O", 0.1455, 0.3415, 0.1864], ["B", 0.5817, 0.3972, 0.9722], ["O", 0.3299, 0.1, 0.5793], ["B", 0.8099, 0.5238, 0.0467], ["B", 0.3569, 0.1218, 0.0982], ["O", 0.5609, 0.5712, 0.701], ["O", 0.6496, 0.3215, 0.4794], ["La", 0.1873, 0.2019, 0.705], ["La", 0.0898, 0.9737, 0.3392], ["N", 0.7684, 0.0869, 0.6174], ["O", 0.1519, 0.2478, 0.3682], ["B", 0.0608, 0.2264, 0.442], ["B", 0.1368, 0.2393, 0.2498], ["O", 0.0667, 0.266, 0.5501], ["O", 0.1124, 0.1395, 0.1986], ["O", 0.3977, 0.1371, 0.2116], ["O", 0.3049, 0.0151, 0.0785], ["O", 0.8499, 0.4163, 0.0747], ["La", 0.3336, 0.4286, 0.0672], ["O", 0.2589, 0.3843, 0.6154], ["B", 0.5291, 0.9066, 0.7059], ["O", 0.0912, 0.9156, 0.5502], ["La", 0.4071, 0.4731, 0.7576], ["O", 0.4038, 0.2436, 0.8054], ["O", 0.0552, 0.5604, 0.7484], ["La", 0.6422, 0.6947, 0.3661], ["O", 0.0073, 0.871, 0.188], ["O", 0.9792, 0.2448, 0.9644], ["O", 0.3175, 0.6106, 0.6057], ["La", 0.3529, 0.9025, 0.8871], ["N", 0.8125, 0.5583, 0.34], ["B", 0.5522, 0.2691, 0.5158], ["O", 0.6207, 0.3436, 0.0709], ["N", 0.8113, 0.9016, 0.7282], ["B", 0.0978, 0.6727, 0.7332], ["N", 0.36, 0.2117, 0.0172], ["B", 0.583, 0.6045, 0.5904], ["O", 0.0412, 0.7657, 0.4179], ["O", 0.0841, 0.4937, 0.3225], ["O", 0.5734, 0.2013, 0.2852], ["O", 0.0043, 0.3198, 0.7689], ["O", 0.5239, 0.9808, 0.7997], ["B", 0.0583, 0.799, 0.5324], ["B", 0.2777, 0.7165, 0.1049], ["B", 0.4214, 0.1683, 0.5586], ["B", 0.9847, 0.8614, 0.073], ["O", 0.7765, 0.4257, 0.7375], ["B", 0.7409, 0.9719, 0.6538], ["N", 0.8121, 0.241, 0.8306], ["N", 0.9104, 0.4843, 0.5345], ["La", 0.58, 0.6879, 0.0171], ["O", 0.4949, 0.8643, 0.451], ["O", 0.6354, 0.3494, 0.8676], ["La", 0.8679, 0.2812, 0.614], ["La", 0.789, 0.2195, 0.0413], ["B", 0.2324, 0.6598, 0.8972], ["O", 0.4343, 0.8361, 0.6978], ["N", 0.5199, 0.9021, 0.0369], ["B", 0.8946, 0.6975, 0.9513], ["N", 0.1706, 0.7306, 0.817], ["O", 0.9307, 0.7521, 0.0526]]}, "structure_after_r2scan": {"lattice_angstrom": [[11.287, -0.053, 0.334], [-0.053, 11.712, -0.046], [0.334, -0.046, 11.668]], "sites_fractional": [["N", 0.4945, 0.4894, 0.9476], ["La", 0.7049, 0.1101, 0.4273], ["La", 0.0242, 0.4536, 0.9227], ["O", 0.8739, 0.7936, 0.8742], ["La", 0.3157, 0.8837, 0.5416], ["N", 0.5158, 0.5948, 0.4666], ["La", 0.4219, 0.8991, 0.226], ["B", 0.8889, 0.2363, 0.3146], ["O", 0.266, 0.9383, 0.3618], ["N", 0.41, 0.3337, 0.256], ["N", 0.5528, 0.1652, 0.5677], ["O", 0.527, 0.7342, 0.2059], ["O", 0.6565, 0.0668, 0.9781], ["O", 0.3042, 0.4297, 0.4268], ["N", 0.9451, 0.1988, 0.405], ["La", 0.6188, 0.145, 0.7675], ["La", 0.8103, 0.6132, 0.699], ["O", 0.1053, 0.5064, 0.1221], ["O", 0.7069, 0.5779, 0.1402], ["La", 0.1291, 0.1178, 0.9994], ["B", 0.8649, 0.5195, 0.4402], ["B", 0.4608, 0.2223, 0.2541], ["B", 0.109, 0.4416, 0.2195], ["La", 0.0022, 0.6585, 0.2508], ["B", 0.3147, 0.6366, 0.2945], ["O", 0.2175, 0.0212, 0.8237], ["B", 0.6121, 0.8967, 0.4844], ["B", 0.9525, 0.2261, 0.8457], ["B", 0.3612, 0.4232, 0.3183], ["La", 0.6558, 0.4043, 0.2797], ["N", 0.2939, 0.7134, 0.9913], ["O", 0.6739, 0.7602, 0.8276], ["O", 0.2368, 0.5425, 0.8896], ["O", 0.0226, 0.9384, 0.0023], ["N", 0.2593, 0.7113, 0.2173], ["B", 0.3425, 0.2462, 0.9018], ["O", 0.2347, 0.3069, 0.8956], ["O", 0.6973, 0.6599, 0.5449], ["O", 0.3528, 0.5284, 0.2563], ["La", 0.1207, 0.5428, 0.5338], ["N", 0.8231, 0.61, 0.961], ["B", 0.5942, 0.9759, 0.9991], ["N", 0.6308, 0.9236, 0.6023], ["O", 0.3203, 0.6662, 0.4085], ["B", 0.7568, 0.3431, 0.8303], ["N", 0.0473, 0.7236, 0.6356], ["N", 0.8018, 0.2512, 0.2485], ["O", 0.0079, 0.1183, 0.8159], ["La", 0.0198, 0.9227, 0.7782], ["B", 0.3203, 0.3689, 0.5253], ["B", 0.7698, 0.8277, 0.8084], ["B", 0.3945, 0.6151, 0.4948], ["N", 0.4203, 0.3006, 0.5438], ["O", 0.707, 0.904, 0.4016], ["O", 0.1416, 0.327, 0.1947], ["B", 0.5759, 0.4039, 0.9746], ["O", 0.3389, 0.0944, 0.5812], ["B", 0.7916, 0.5376, 0.0585], ["B", 0.3636, 0.1159, 0.0901], ["O", 0.5748, 0.5435, 0.6669], ["O", 0.6468, 0.3381, 0.4796], ["La", 0.1957, 0.1985, 0.7128], ["La", 0.0795, 0.9728, 0.3521], ["N", 0.7839, 0.09, 0.6116], ["O", 0.1599, 0.2282, 0.3733], ["B", 0.0611, 0.2134, 0.4472], ["B", 0.1394, 0.2262, 0.2573], ["O", 0.0723, 0.2035, 0.5599], ["O", 0.1134, 0.1272, 0.2064], ["O", 0.4103, 0.1263, 0.1984], ["O", 0.3105, 0.0108, 0.0688], ["O", 0.839, 0.4311, 0.0618], ["La", 0.3316, 0.4229, 0.0664], ["O", 0.2371, 0.386, 0.6136], ["B", 0.537, 0.9064, 0.6922], ["O", 0.0893, 0.9145, 0.5563], ["La", 0.403, 0.4725, 0.7491], ["O", 0.413, 0.2442, 0.8022], ["O", 0.0369, 0.5688, 0.7574], ["La", 0.659, 0.7046, 0.3438], ["O", 0.0116, 0.8673, 0.1975], ["O", 0.9727, 0.2503, 0.9707], ["O", 0.331, 0.6054, 0.5973], ["La", 0.3526, 0.8972, 0.8835], ["N", 0.8271, 0.5583, 0.3408], ["B", 0.5506, 0.2826, 0.5249], ["O", 0.5975, 0.364, 0.0814], ["N", 0.8077, 0.9121, 0.7297], ["B", 0.0877, 0.677, 0.7421], ["N", 0.3604, 0.2074, 0.0138], ["B", 0.5934, 0.5968, 0.5628], ["O", 0.0447, 0.7599, 0.4293], ["O", 0.0926, 0.4892, 0.3247], ["O", 0.5668, 0.2018, 0.2973], ["O", 0.0169, 0.3146, 0.7737], ["O", 0.5342, 0.9723, 0.7914], ["B", 0.0568, 0.7993, 0.5414], ["B", 0.2742, 0.7066, 0.1031], ["B", 0.4257, 0.1735, 0.5679], ["B", 0.9955, 0.8597, 0.0821], ["O", 0.7952, 0.4315, 0.7667], ["B", 0.7505, 0.9754, 0.6436], ["N", 0.8162, 0.236, 0.8324], ["N", 0.9106, 0.4844, 0.5371], ["La", 0.5863, 0.6807, 0.0105], ["O", 0.5042, 0.8719, 0.4384], ["O", 0.6416, 0.337, 0.8859], ["La", 0.8819, 0.2822, 0.6207], ["La", 0.7689, 0.2339, 0.0439], ["B", 0.2258, 0.66, 0.897], ["O", 0.438, 0.8387, 0.6846], ["N", 0.527, 0.8876, 0.0264], ["B", 0.8788, 0.7155, 0.9631], ["N", 0.1651, 0.7319, 0.8211], ["O", 0.9459, 0.7502, 0.0562]]}, "run_times": ["r²SCAN and HSE06 on the channel in our DFT code, 2 runs (3 to 12 atoms): 24 to 45 s each on 16 vCPUs (AMD EPYC, Intel Xeon).", "melt, quench and vibrations of the glass with PET-MAD, 6 runs (115 atoms): 1,435 to 3,580 s each on 4 vCPUs (AMD EPYC, Intel Xeon).", "r²SCAN relaxation of the glass in our DFT code, 6 runs (115 atoms): 233 to 1,239 s each on 16 vCPUs (AMD EPYC, Intel Xeon).", "levels of the glass in our DFT code, once with HSE06 and twice with dielectric-dependent PBE0, 6 runs (115 atoms): 185 to 329 s each on 16 vCPUs (AMD EPYC).", "melt and quench of the film with PET-MAD, 16 runs (150 atoms): 1,401 to 4,315 s each on 4 vCPUs (AMD EPYC, Intel Xeon).", "relaxation of the sheet on the film with PET-MAD and D3, 16 runs (186 atoms): 376 to 852 s each on 4 vCPUs (AMD EPYC, Intel Xeon).", "r²SCAN+rVV10 relaxation of the stack in our DFT code, 16 runs (186 atoms): 89 to 483 s each on 16 vCPUs (AMD EPYC, Intel Xeon)."]}